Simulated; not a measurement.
{"material": "amorphous SiO₂/largely crystalline HfO₂ with an oxide layer of 75% Ta and 25% In", "family": "dipole layers between amorphous silica and largely crystalline hafnia", "design": {"dopant": "In", "codopant": "Ta", "share": 75}, "added_cations_1e14_per_cm2": {"In": 1.81, "Ta": 5.44}, "method": "Learned potentials made this structure. NEP89 quenched the two films, and PET-MAD relaxed them, and then, with every mass set to 25 u, melted the middle of the stack at 5000 K, held it at 3200 K for 4.5 ps, cooled it to 1400 K in 9 ps and then to 100 K, and relaxed it. r²SCAN at 500 eV (PAW, Γ point, dipole correction) then relaxed it for up to 12 steps, towards 0.12 eV/Å. Atoms tagged 0 stayed where the potentials put them, and those tagged 2 moved as one body. The undoped stacks' and crystalline oxides' values were calculated beforehand in the DFT code, with the same PAW files. A threshold shift is the vacuum step of a blank, which is the same stack with a layer of HfO₂, less this stack's.", "check_against_measurements": "This method missed its check: for six elements, differences between mean shifts were 0.32 V off, where 0.25 was allowed and predicting no change gives 0.44. That supports a large change's direction, and not its size. The other quantities are unchecked. No measured shift was compared for In.", "limits": "There is no silicon channel, gate metal or fixed charge, and the layer was put at the interface by hand. The potentials have no explicit long-range electrostatics. PET-MAD's energies favour large dipoles more than r²SCAN's do, so it probably exaggerates differences between layers. The slab's free faces can set its gap. The melt's height is fixed by an assumed volume for each oxide, which the added thickness mostly repeats.", "note": "This is one small glass. Its step scatters from glass to glass by 0.6 to 1.2 V, depending on the layer, so only the mean of many is a prediction. A state's shares are as the DFT code divides it among the atoms, and another division would give other shares.", "zero_of_the_shifts": "The blank only adds HfO₂ to HfO₂, which should shift nothing, yet its vacuum step lies 0.26 ± 0.05 V from that of the stack with no layer, for an unknown cause. So the zero of these shifts is unsure by about that much, and those from the blank were mostly more negative than the measured ones. This layer's mean shift is negative from the blank and positive from the stack with no layer, so the calculation doesn't show which way it moves a threshold.", "threshold_shift_of_all_cells_V": {"mean": -0.148, "standard_error": 0.063, "cells": 125, "mean_from_the_stack_with_no_layer": 0.108}, "r2SCAN": {"vacuum_step_hafnia_less_silica_eV": -2.101, "slab_gap_eV": 3.44, "highest_filled_state_shares": {"O": 0.95, "Si": 0.04, "Hf": 0.0, "Ta": 0.0, "In": 0.01}, "lowest_empty_state_shares": {"O": 0.35, "Si": 0.0, "Hf": 0.1, "Ta": 0.54, "In": 0.01}, "threshold_shift_V": -0.284, "largest_force_left_eV_per_angstrom": 0.072, "dopants": {"In": {"effective_coordination_number": 4.28, "oxygen_bond_angstrom": 2.072, "share_of_its_oxygens_on_Si": 0.44, "share_of_its_oxygens_on_Hf": 0.11}, "Ta": {"effective_coordination_number": 4.68, "oxygen_bond_angstrom": 1.917, "share_of_its_oxygens_on_Si": 0.22, "share_of_its_oxygens_on_Hf": 0.56}}, "Si_O_Si_bridges": 43, "oxygens_on_one_Si": 10, "O_O_bonds": 0}, "structure_from_the_learned_potentials": {"cell_angstrom": [10.5, 10.5, 30.0], "elements": "O Si Si Si O O O Si O O O Si Si O Si O Si Si Si O Si O O Si O O O Si Si O O O O O Si O O Si O O Si O O O O Si O O Si O O O O Si O Si O O O Si Si O O Si O O O O O O O O Hf O O Hf O O O O Hf O O Hf Hf O Hf O O O Hf O Hf O O O O O Hf O Hf O O O Hf O O Hf O O Hf Hf O O Hf O O O O Hf Hf O O O O Hf O Hf O O Hf O O O Hf O O O Hf O Hf O O Hf O O O O O O O O Ta Ta O Ta O Ta In Ta O O O In O O O O Ta O", "tags": "11100011111001000110111001011001110001011000001100101011000001110010000121212211121221122211111221212111221211112122221122111122221211222222112111111111111111111111111111", "positions_angstrom": [[3.989, 1.02, 17.553], [2.892, 5.552, 14.093], [6.583, 7.086, 9.367], [1.159, 3.825, 6.173], [6.919, 7.622, 6.188], [6.469, 1.469, 6.41], [10.177, 4.46, 10.232], [9.78, 5.06, 11.706], [6.088, 4.135, 14.908], [5.629, 1.044, 10.271], [3.655, 2.517, 12.276], [8.874, 3.632, 6.498], [10.361, 4.846, 8.673], [2.35, 0.365, 13.052], [3.841, 4.795, 5.976], [1.033, 4.197, 7.759], [7.846, 0.888, 7.087], [7.176, 1.386, 10.074], [4.074, 3.967, 11.665], [4.77, 3.497, 5.578], [7.057, 4.408, 10.945], [10.327, 0.817, 10.537], [3.709, 6.95, 14.113], [8.081, 8.376, 7.072], [1.217, 0.791, 8.409], [8.222, 4.737, 12.023], [1.856, 8.238, 7.59], [10.382, 8.055, 12.723], [0.732, 10.36, 9.613], [8.982, 2.022, 6.792], [10.392, 9.069, 9.042], [5.658, 4.32, 11.785], [10.035, 7.928, 14.29], [9.64, 9.398, 12.198], [2.26, 1.358, 7.307], [3.602, 4.779, 7.576], [3.718, 9.927, 8.8], [10.48, 2.844, 13.7], [2.317, 4.683, 5.384], [7.395, 3.004, 10.194], [2.862, 1.825, 13.514], [7.567, 8.204, 8.632], [1.594, 2.268, 6.158], [10.159, 4.002, 5.546], [4.715, 6.122, 5.655], [6.066, 3.047, 6.461], [6.005, 10.128, 14.01], [3.836, 3.985, 10.058], [0.318, 7.854, 8.066], [0.245, 6.421, 8.839], [1.924, 9.857, 10.624], [8.157, 9.908, 6.531], [1.555, 2.598, 14.028], [4.162, 3.597, 8.518], [0.096, 4.145, 12.738], [9.427, 0.476, 11.834], [7.372, 3.883, 5.936], [3.384, 2.216, 8.119], [7.768, 0.681, 8.673], [3.17, 9.232, 7.424], [5.41, 7.195, 6.665], [5.89, 7.868, 10.581], [7.157, 5.67, 9.923], [2.38, 9.554, 12.125], [5.585, 6.609, 8.18], [2.811, 0.039, 6.53], [3.151, 4.999, 12.566], [9.612, 7.793, 6.945], [8.996, 4.578, 7.821], [4.389, 8.449, 6.733], [5.712, 3.369, 8.033], [7.912, 0.688, 11.358], [4.25, 10.46, 24.187], [8.9, 5.882, 15.488], [5.722, 10.461, 22.802], [6.214, 8.503, 18.841], [2.958, 8.717, 24.559], [8.243, 6.959, 22.608], [7.256, 6.776, 18.958], [4.68, 8.107, 19.881], [0.573, 1.962, 19.19], [8.246, 3.46, 22.609], [9.679, 3.718, 18.906], [4.25, 3.46, 24.19], [6.834, 5.213, 23.094], [3.851, 9.394, 15.359], [0.552, 5.305, 19.342], [5.718, 6.961, 22.8], [0.151, 1.71, 24.61], [0.151, 8.711, 24.613], [10.089, 10.452, 16.908], [5.449, 6.319, 17.389], [8.345, 3.417, 20.531], [7.13, 1.705, 21.023], [1.921, 5.231, 20.98], [2.997, 10.461, 22.602], [5.398, 8.709, 24.615], [10.055, 7.186, 19.488], [9.502, 3.46, 24.19], [6.265, 7.524, 14.438], [1.584, 5.214, 23.088], [1.711, 1.951, 20.904], [9.559, 1.676, 20.472], [1.982, 6.731, 18.898], [1.588, 1.712, 23.087], [0.466, 6.963, 22.797], [1.79, 3.587, 18.915], [6.838, 1.71, 23.095], [4.448, 2.12, 20.137], [1.308, 0.233, 18.364], [8.458, 6.745, 20.589], [9.284, 3.92, 16.827], [5.722, 3.461, 22.803], [6.185, 9.14, 16.889], [1.586, 8.713, 23.086], [0.471, 10.462, 22.796], [0.149, 5.212, 24.613], [5.396, 5.212, 24.616], [9.642, 5.107, 20.881], [3.075, 3.426, 20.512], [9.5, 6.961, 24.19], [8.248, 10.454, 22.61], [1.8, 8.515, 20.822], [7.499, 4.692, 17.246], [4.423, 5.175, 19.89], [8.234, 0.094, 20.441], [2.995, 3.463, 22.606], [9.505, 10.458, 24.189], [8.209, 5.213, 24.564], [8.211, 1.713, 24.565], [0.976, 8.614, 18.988], [2.955, 5.216, 24.559], [4.905, 3.637, 17.625], [6.223, 1.668, 16.371], [6.836, 8.711, 23.093], [2.991, 6.97, 22.604], [0.47, 3.463, 22.798], [2.959, 1.713, 24.558], [4.247, 6.962, 24.188], [5.399, 1.71, 24.616], [3.187, 6.951, 20.47], [9.52, 9.858, 18.929], [8.209, 8.71, 24.566], [5.58, 1.76, 18.657], [2.752, 8.816, 17.846], [3.976, 9.083, 12.206], [10.064, 6.663, 11.926], [3.465, 4.481, 15.189], [9.66, 3.203, 15.024], [3.904, 1.786, 14.78], [7.061, 5.169, 20.843], [0.124, 8.249, 16.94], [4.767, 8.503, 13.99], [4.786, 3.234, 15.758], [7.437, 8.667, 20.757], [0.022, 6.76, 15.721], [0.196, 5.362, 17.207], [2.841, 10.27, 16.774], [6.775, 5.987, 15.692], [6.014, 5.117, 18.734], [6.862, 3.31, 19.114], [1.408, 5.956, 14.662], [1.493, 8.332, 12.672], [5.013, 9.645, 10.272], [9.833, 1.508, 13.014], [9.868, 1.863, 17.363], [1.253, 0.13, 15.81], [8.515, 10.36, 15.673], [6.684, 10.467, 15.697], [6.672, 0.044, 19.047]]}, "structure_after_r2SCAN": {"cell_angstrom": [10.5, 10.5, 30.0], "elements": "O Si Si Si O O O Si O O O Si Si O Si O Si Si Si O Si O O Si O O O Si Si O O O O O Si O O Si O O Si O O O O Si O O Si O O O O Si O Si O O O Si Si O O Si O O O O O O O O Hf O O Hf O O O O Hf O O Hf Hf O Hf O O O Hf O Hf O O O O O Hf O Hf O O O Hf O O Hf O O Hf Hf O O Hf O O O O Hf Hf O O O O Hf O Hf O O Hf O O O Hf O O O Hf O Hf O O Hf O O O O O O O O Ta Ta O Ta O Ta In Ta O O O In O O O O Ta O", "tags": "11100011111001000110111001011001110001011000001100101011000001110010000121212211121221122211111221212111221211112122221122111122221211222222112111111111111111111111111111", "positions_angstrom": [[4.223, 0.647, 17.506], [3.034, 5.35, 14.07], [6.612, 7.049, 9.36], [1.159, 3.825, 6.173], [6.919, 7.622, 6.188], [6.469, 1.469, 6.41], [10.205, 4.397, 10.206], [9.832, 4.948, 11.691], [6.276, 3.772, 14.734], [5.658, 1.014, 10.285], [3.801, 2.376, 12.262], [8.874, 3.632, 6.498], [10.361, 4.846, 8.673], [2.442, 0.212, 12.96], [3.841, 4.795, 5.976], [1.033, 4.197, 7.759], [7.846, 0.888, 7.087], [7.208, 1.344, 10.087], [4.153, 3.84, 11.644], [4.77, 3.497, 5.578], [7.114, 4.362, 10.926], [10.368, 0.757, 10.549], [3.78, 6.788, 14.064], [8.081, 8.376, 7.072], [1.217, 0.791, 8.409], [8.27, 4.67, 12.018], [1.856, 8.238, 7.59], [10.465, 7.931, 12.689], [0.764, 10.332, 9.598], [8.982, 2.022, 6.792], [10.392, 9.069, 9.042], [5.718, 4.248, 11.76], [10.212, 7.786, 14.272], [9.681, 9.255, 12.166], [2.26, 1.358, 7.307], [3.602, 4.779, 7.576], [3.718, 9.927, 8.8], [10.593, 2.669, 13.603], [2.317, 4.683, 5.384], [7.455, 2.953, 10.193], [2.966, 1.647, 13.448], [7.567, 8.204, 8.632], [1.594, 2.268, 6.158], [10.159, 4.002, 5.546], [4.715, 6.122, 5.655], [6.066, 3.047, 6.461], [6.317, 9.756, 13.794], [3.853, 3.938, 10.061], [0.318, 7.854, 8.066], [0.245, 6.421, 8.839], [1.947, 9.759, 10.567], [8.157, 9.908, 6.531], [1.664, 2.44, 13.94], [4.162, 3.597, 8.518], [0.159, 3.971, 12.654], [9.461, 0.334, 11.81], [7.372, 3.883, 5.936], [3.384, 2.216, 8.119], [7.768, 0.681, 8.673], [3.17, 9.232, 7.424], [5.41, 7.195, 6.665], [5.942, 7.824, 10.596], [7.195, 5.633, 9.91], [2.455, 9.404, 12.036], [5.585, 6.609, 8.18], [2.811, 0.039, 6.53], [3.211, 4.837, 12.535], [9.612, 7.793, 6.945], [8.996, 4.578, 7.821], [4.389, 8.449, 6.733], [5.712, 3.369, 8.033], [7.95, 0.596, 11.343], [4.567, 10.091, 24.017], [9.021, 5.702, 15.356], [6.04, 10.092, 22.632], [6.501, 8.146, 18.653], [3.275, 8.348, 24.389], [8.56, 6.59, 22.438], [7.541, 6.414, 18.78], [4.946, 7.746, 19.652], [0.841, 1.599, 19.042], [8.563, 3.091, 22.439], [9.964, 3.346, 18.79], [4.567, 3.091, 24.02], [7.152, 4.844, 22.923], [4.223, 9.197, 15.204], [0.826, 4.969, 19.188], [6.035, 6.592, 22.63], [0.468, 1.341, 24.44], [0.468, 8.342, 24.442], [10.329, 10.12, 16.731], [5.693, 5.966, 17.233], [8.619, 3.055, 20.369], [7.408, 1.348, 20.848], [2.203, 4.875, 20.815], [3.314, 10.092, 22.431], [5.715, 8.34, 24.445], [10.351, 6.877, 19.384], [9.819, 3.091, 24.02], [6.395, 7.121, 14.148], [1.901, 4.846, 22.918], [2.007, 1.591, 20.729], [9.837, 1.323, 20.334], [2.265, 6.386, 18.737], [1.905, 1.343, 22.916], [0.783, 6.594, 22.627], [2.052, 3.232, 18.747], [7.155, 1.341, 22.925], [4.764, 1.809, 20.02], [1.579, -0.116, 18.186], [8.736, 6.4, 20.42], [9.481, 3.569, 16.761], [6.039, 3.092, 22.633], [6.495, 8.736, 16.7], [1.904, 8.344, 22.915], [0.788, 10.093, 22.626], [0.466, 4.843, 24.442], [5.713, 4.843, 24.446], [9.914, 4.763, 20.717], [3.346, 3.078, 20.336], [9.817, 6.592, 24.019], [8.565, 10.085, 22.439], [2.113, 8.163, 20.657], [7.682, 4.334, 17.049], [4.689, 4.822, 19.732], [8.508, -0.262, 20.27], [3.312, 3.094, 22.436], [9.822, 10.089, 24.019], [8.526, 4.844, 24.393], [8.528, 1.344, 24.394], [1.277, 8.279, 18.827], [3.272, 4.848, 24.389], [5.14, 3.289, 17.501], [6.368, 1.305, 16.191], [7.153, 8.342, 22.923], [3.308, 6.601, 22.433], [0.787, 3.094, 22.627], [3.276, 1.344, 24.388], [4.564, 6.594, 24.018], [5.716, 1.341, 24.445], [3.478, 6.586, 20.298], [9.797, 9.561, 18.786], [8.526, 8.341, 24.396], [5.84, 1.402, 18.519], [2.98, 8.433, 17.57], [4.04, 8.927, 12.092], [10.13, 6.536, 11.921], [3.692, 4.271, 15.113], [9.787, 3.025, 14.93], [3.965, 1.52, 14.742], [7.342, 4.808, 20.677], [0.305, 7.952, 16.87], [4.967, 8.224, 13.767], [4.972, 2.937, 15.636], [7.711, 8.305, 20.592], [0.149, 6.5, 15.627], [0.327, 5.075, 17.105], [3.092, 9.955, 16.607], [6.936, 5.656, 15.477], [6.284, 4.766, 18.565], [7.155, 2.952, 18.928], [1.533, 5.674, 14.608], [1.57, 8.186, 12.578], [5.078, 9.602, 10.202], [9.904, 1.323, 13.01], [10.146, 1.536, 17.199], [1.494, -0.218, 15.644], [8.722, 10.112, 15.545], [6.89, 10.118, 15.518], [6.954, -0.31, 18.868]]}, "run_times": ["melt and quench of 2 cells with the learned potential PET-MAD, 64 runs (170 atoms): 2,376 to 5,275 s each on 4 vCPUs (AMD EPYC, Intel Xeon).", "r²SCAN relaxation, 128 runs (170 atoms): 103 to 959 s each on 16 vCPUs (AMD EPYC, Intel Xeon).", "HSE06 single point, 4 runs (170 atoms): 453 to 756 s each on 16 vCPUs (AMD EPYC, Intel Xeon)."]}